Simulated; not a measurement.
{"step": "AlH(N(CH3)3)* → Al(N(CH3)3)* + H*", "face": "θ-CuAl₂(001)", "about": "Part of a network of reactions for the thermal atomic layer deposition of CuAl2 on itself. The slab was cut from the crystal at rev-vdW-DF2's lattice (a = 6.044, c = 4.870 Å), and is 7.1 Å thick, with its lowest 55% of atoms held and Al outermost. In rev-vdW-DF2 it had the lowest surface energy of 29 endings of 9 low-index faces that aren't polar, each in its smallest cell, at chemical potentials midway between those of the film's equilibria with its two neighbouring solids. In rev-vdW-DF2's tests of this slab with Cl, CO and an adatom, a finer k-mesh than the energies' moved an energy of adsorption by up to 0.07 eV (5.8%), a wider cell (where the site was the same) by 0.02 eV (1.8%), and more held layers by 0.10 eV (8.0%), where the percentages are of those energies' mean size. The film is taken to be this form of the crystal, though it may grow in another, or be amorphous.", "method": "Plane-wave PAW DFT in our DFT code. rev-vdW-DF2 made the structures and vibrations, from starts that learned potentials proposed, and r²SCAN+rVV10, optB88-vdW and RPBE are single points on those structures. optB88-vdW is close kin to rev-vdW-DF2, so their agreement shows little, and RPBE has no dispersion, so it binds large fragments too weakly. A star marks what is adsorbed. Each fragment is alone in its cell on a clean face, where a film that grows is crowded and rough. Energies are electronic, with no zero-point energy unless they say so. The slab is Al64Cu24, with its lowest 48 atoms held, in a cell of 1.46 nm² by 25 Å, with a dipole correction. Its k-mesh is 3×3 for structures and 3×3 for energies, which are extrapolated from a Gaussian smearing of 0.2 eV. Each energy had a search for lower electronic states. rev-vdW-DF2's also tested for a magnet, and the other methods have spin only where it found one. Wavenumbers are with the slab held still, so by the reduced mass the stretch of a bond to one of its atoms is too low, by up to about half where that atom is much the lighter. Reactants and products are each at their lowest found, and apart, from runs that aren't among those timed here. Atoms count as bonded within 1.22 times the sum of their covalent radii plus 0.1 Å, and hollows of different stacking aren't told apart.", "search": "The learned potential PET-MAD began 18 scans and 40 guesses with the bonds half made, and refined the lowest, which it also tried at 24 other places. Another learned potential climbed from 32 copies of the lowest tops. DFT tried 4 of the lowest paths, and a lower one may exist. Moves between sites and conformers are taken to be faster than the step. One calculator jumped between all these structures, which is the likely cause of any warning on its trajectory's energy.", "known_errors": ["Against 15 barriers of small molecules on Ru, Rh, Ir and NiAl, derived from measurements (three are those of functionals that match molecular beams, one of them RPBE), the mean absolute error was 0.41 eV (46% of the mean size) in rev-vdW-DF2, 0.50 (55%) in r²SCAN+rVV10, 0.35 (39%) in optB88-vdW and 0.16 (18%) in RPBE. On average rev-vdW-DF2 put the 7 from the gas 0.56 eV (77%) too low, the 5 splittings on the surface 0.29 eV (31%) too low and the 3 recombinations 0.28 eV (22%) too high. In rev-vdW-DF2, 29 differences between them of over 0.2 eV (0.87 on average) were 58% off, and 86% had the right sign. So rev-vdW-DF2 missed our pass mark (0.2 eV and 25%, with differences under 50% off and 85% right in sign). RPBE met it. Trends between faces are barely tested. No measured case had a halogen, a precursor or a large ligand, or was on Mo or a silicide.", "In all 26 whole reactions that were checked against tabulated enthalpies (of metal halides, carbonyls and RuO₄), all four methods put the way from the gaseous precursor to the film too far uphill, by a mean 1.6 to 1.9 eV a molecule (47% to 57% of the mean size). Their spread doesn't show this error, and how it's shared among the steps is unknown.", "A random 162 steps were searched again on PET-MAD alone, about three times as hard and from another seed. In rev-vdW-DF2 its top was over 0.1 eV lower (about 14% of a typical barrier) in 24, and that much higher in 11. Only 10 of the lower ones were converged saddles that lead to the products, and those were at most 0.5 eV lower.", "As a test of the program alone, VASP made r²SCAN+rVV10 single points on the same structures for 1099 steps of smaller fragments without spin. Its barriers differed from our DFT code's by a mean 0.004 eV (0.6% of their mean size), and by at most 0.03."], "outcome": "The top is a saddle that was converged on DFT's forces, with a negative curvature along its mode. DFT relaxations from its two sides gave the structures before and after it. Those could stop at 0.05 eV/Å, so either may be a shelf and no true minimum.", "top_above_the_reactants_eV": {"rev-vdW-DF2": 0.38, "r²SCAN+rVV10": 0.51, "optB88-vdW": 0.26, "RPBE": 0.39, "range": "0.25 eV, 65% of their mean size (0.25 eV without RPBE)"}, "reaction_energy_eV": {"rev-vdW-DF2": 0.16, "r²SCAN+rVV10": 0.27, "optB88-vdW": 0.13, "RPBE": 0.04, "range": "0.23 eV, 153% of their mean size (0.14 eV without RPBE)", "signs": "agree"}, "rates": {"about": "By transition-state theory, at kT/h over the highest in free energy of the top and the two sides, with no tunnelling, diffusion or count of equivalent paths. Where two fragments meet, a constant is per site, and is to be multiplied by both coverages. The adsorbate's atoms vibrate harmonically on a rigid slab, with imaginary modes and those under 50 cm⁻¹ raised to that, which understates the entropy of what is loosely bound.", "°C": [200, 300, 400], "forward": {"rev-vdW-DF2_zero_point_change_to_the_top_eV": -0.03, "rev-vdW-DF2_prefactor_over_the_top_at_300_°C_per_s": "4.3e+12", "log10_rate_constant_per_s": {"rev-vdW-DF2": [9.0, 9.6, 10.1], "r²SCAN+rVV10": [7.5, 8.4, 9.1], "optB88-vdW": [10.2, 10.7, 11.0], "RPBE": [8.8, 9.5, 10.0], "range": [2.7, 2.3, 1.9], "range_without_RPBE": [2.7, 2.3, 1.9]}}, "backward": {"rev-vdW-DF2_zero_point_change_to_the_top_eV": -0.01, "rev-vdW-DF2_prefactor_over_the_top_at_300_°C_per_s": "2.4e+12", "log10_rate_constant_per_s": {"rev-vdW-DF2": [10.1, 10.5, 10.8], "r²SCAN+rVV10": [9.8, 10.3, 10.6], "optB88-vdW": [11.1, 11.3, 11.5], "RPBE": [8.8, 9.4, 9.8], "range": [2.3, 1.9, 1.7], "range_without_RPBE": [1.3, 1.0, 0.9]}}}, "in_rev-vdW-DF2": {"apart": {"AlH(N(CH3)3)*": "Al to 4 Al and 1 Cu; H to 1 Al", "Al(N(CH3)3)*": "Al to 4 Al and 1 Cu", "H*": "H to 1 Al"}, "along_the_path": {"before": {"eV_against_the_top_on_the_structures_mesh": -0.27, "parting_Al1–H15_Å": 1.72, "bonded": "Al to 3 Al; H to 1 Al"}, "top": {"eV_against_the_top_on_the_structures_mesh": 0.0, "parting_Al1–H15_Å": 2.49, "bonded": "Al to 3 Al; H to 1 Al"}, "after": {"eV_against_the_top_on_the_structures_mesh": -0.04, "parting_Al1–H15_Å": 3.24, "bonded": "Al to 3 Al; H to 1 Al"}}, "at_the_top": {"bonds_to_the_slab_Å": {"Al1–Al(s)": [2.53, 2.53, 2.72], "H15–Al(s)": [1.66]}, "own_bonds_Å": {"Al1–N6": 2.07, "C2–N6": 1.49, "N6–C7": 1.48, "N6–C11": 1.49}, "bader_charge_e": "not given, as its basins were doubtful", "work_function_eV": {"clean": 4.06, "with_it": 2.9}, "largest_move_of_a_slab_atom_Å": 0.81, "wavenumbers_cm-1": "71i 42 44 54 117 176 206 241 287 290 298 337 350 410 411 464 494 795 979 983 1035 1078 1082 1211 1227 1229 1387 1391 1420 1426 1430 1432 1447 1451 1459 1529 2920 2923 2928 3004 3006 3015 3034 3035 3048", "structure_Å": "Al1 0.00 0.00 1.80; C2 -0.21 -1.53 4.24; H3 0.50 -2.20 3.73; H4 -0.11 -1.65 5.33; H5 -1.23 -1.78 3.93; N6 0.10 -0.13 3.86; C7 -0.86 0.80 4.51; H8 -0.79 0.70 5.61; H9 -0.64 1.83 4.21; H10 -1.88 0.55 4.19; C11 1.49 0.21 4.27; H12 1.59 0.10 5.36; H13 1.71 1.25 3.98; H14 2.19 -0.46 3.76; H15 -1.76 1.76 1.89; Al(s) -1.79 -1.08 0.36; Al(s) 1.09 1.79 0.37; Al(s) 1.62 -1.62 0.33; Al(s) -2.23 2.23 0.37"}}, "notes_on_the_results": {"doubts": ["The top moves an atom of the slab by 0.81 Å, so it doesn't simply lie on the face as that was cut."]}, "run_times": ["a search for a fragment's poses with the learned potential PET-MAD (103 atoms): 548 s on 16 vCPUs (AMD EPYC).", "a search for a step's saddles with the learned potential PET-MAD (103 atoms): 1,165 s on 16 vCPUs (AMD EPYC).", "rev-vdW-DF2 search for a saddle and its ends in our DFT code, with the learned potential PET-MAD choosing the steps, 2 runs (103 atoms): 678 to 3,772 s each on 16 vCPUs (AMD EPYC).", "rev-vdW-DF2 relaxation of a slab in our DFT code (88 atoms): 45 s on 16 vCPUs (AMD EPYC).", "rev-vdW-DF2 single point on a slab in our DFT code, with a search for lower electronic states, 3 runs (88 to 103 atoms): 29 to 270 s each on 16 vCPUs (AMD EPYC).", "r²SCAN+rVV10 single point on a slab in our DFT code, with a search for lower electronic states, 2 runs (88 to 103 atoms): 112 to 184 s each on 16 vCPUs (AMD EPYC).", "optB88-vdW single point on a slab in our DFT code, with a search for lower electronic states, 2 runs (88 to 103 atoms): 32 to 56 s each on 16 vCPUs (AMD EPYC).", "RPBE single point on a slab in our DFT code, with a search for lower electronic states, 2 runs (88 to 103 atoms): 34 to 55 s each on 16 vCPUs (AMD EPYC).", "searches for saddles and their ends with a learned potential, and not DFT (103 atoms): 25 s on one shared H100.", "rev-vdW-DF2 force constants of an adsorbate by finite differences in our DFT code, 3 runs (103 atoms): 897 to 1,330 s each on 16 vCPUs (AMD EPYC)."]}